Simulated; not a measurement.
{"formula": "AmSb3O9", "space_group": "Cmcm", "property": "Mössbauer parameters", "of": {"nucleus": "121Sb"}, "method": {"name": "r²SCAN", "program": "dft", "known_error": "In our tests its isomer shifts missed 16 measured ones by 0.5 mm/s on average, and its quadrupole couplings missed 83 measured ones of various elements, three of them Sb's, by 10% in the median."}, "notes": ["The parameters are for atoms at rest. Velocities are for the γ ray of 37.13 keV. The coupling is eQVzz, for the ground level's tabulated quadrupole moment Q of −543 mb (Stone, IAEA, INDC(NDS)-0833, 2021). A site's number counts its element's sites in the structure's order.", "The hyperfine field rests on the calculated magnetic order, leaves out its orbital and dipolar parts, and isn't given as a value. At Sb in Pd₂MnSb it was 15% too large (Phys. Rev. C 13, OSTI 7362589).", "The isomer shift is against InSb, from the density at the nucleus by a straight line that is fitted to the measured shifts of 16 sites. In our tests that line put InSb itself at +0.47 mm/s, and not at zero. How well it ranks similar crystals hasn't been tested.", "Spin–orbit coupling is left out, which can move the gradients at and beside Am and Sb. In our tests it moved some heavy elements' by next to nothing, and Bi's in Bi₂Se₃ by over half.", "The gradients are those of the magnetic state, whose order, uneven filling of the orbitals or slight distortion can give a site a gradient or an asymmetry that the structure's symmetry forbids.", "Where the asymmetry is near 1, the signs and Vzz's axis say little.", "The remaining notes are on the crystal's structure and ground state.", "Nearly all the compounds of Am from which the hull is built are copies of like elements' compounds, so a missing competing phase is likelier than usual.", "A partly filled 5f shell has several states in r²SCAN, and a calculation can end in one that is up to 0.1 eV per atom above the lowest, with another gap and another ranking of the magnetic orders. In our tests against measurement, r²SCAN bound trivalent americium too weakly, by about 0.8 eV for each Am atom, and tetravalent by 0.4. So it can make americium divalent where it really isn't.", "The ground state's moments on americium are the spins alone, without the orbital moments that spin–orbit coupling brings. In trivalent americium, the usual kind, the orbital moment cancels the spin, so americium may really have no moment.", "r²SCAN puts the filled 5f levels of americium too high and the empty ones too low, so the real gap may be much wider than r²SCAN's, as it was by 1.5 to 2 eV in our tests of three dioxides.", "The ground state's two gaps alone don't show whether spin–orbit coupling has inverted the bands.", "With spin–orbit coupling a gap in r²SCAN is usually too narrow, unless the bands are inverted, so it needn't be nearer the real one than the gap without.", "r²SCAN can choose the wrong magnetic order, or give one to a crystal that really has none."], "caution": "The crystal's structure or ground state is in some doubt; see the notes after the results.", "values": {"sites": {"Sb1": {"isomer_shift_mm_per_s": 8.18, "quadrupole_coupling_mm_per_s": -1.69, "Vzz_1e21_V_per_m2": 3.86, "asymmetry": 0.94, "Vzz_axis": "along a", "contact_hyperfine_field_T": null}, "Sb2": {"isomer_shift_mm_per_s": 8.46, "quadrupole_coupling_mm_per_s": -1.94, "Vzz_1e21_V_per_m2": 4.43, "asymmetry": 0.52, "Vzz_axis": "along a (towards a neighbouring O)", "contact_hyperfine_field_T": null}}, "mean_isomer_shift_mm_per_s": 8.37}, "structure": {"cell": {"a": 6.547, "b": 8.847, "c": 11.663}, "sites": [["Am", "4c", 0, 0.2571, 0.25], ["Sb", "4a", 0, 0, 0], ["Sb", "8f", 0, 0.3768, 0.5923], ["O", "4c", 0, 0.554, 0.25], ["O", "8f", 0, 0.1622, 0.6177], ["O", "8f", 0, 0.3957, 0.0751], ["O", "16h", 0.1951, 0.1147, 0.0996]], "relaxed_in": "r²SCAN", "starting_structure": "a guess, made by putting other elements into another crystal's structure, with its cell estimated from like compounds, by learned potentials and a fit to DFT's volumes"}, "ground_state": {"method": "r²SCAN", "program": "dft", "energy_above_hull_meV_per_atom": 0, "magnetic_order": "ferromagnetic", "kind_of_order_is_decided_in_this_method": false}, "notes_on_the_results": {"notes": ["At Sb1 the calculation gives a contact hyperfine field of +6.5 T, counted as positive along the crystal's net spin moment.", "At Sb2 the calculation gives a contact hyperfine field of +4.2 T, counted as positive along the crystal's net spin moment.", "By Löwdin's projections, Sb1's valence shell holds 0.99 s and 1.73 p electrons, of which the p orbital along the axis of Vzz holds 0.58 electrons, and the two across it 0.57 each on average; Sb2's valence shell holds 0.96 s and 1.75 p electrons, of which the p orbital along the axis of Vzz holds 0.59 electrons, and the two across it 0.58 each on average. These counts move charge from anions to cations, so they compare only between sites with like neighbours, and to about 0.03 electron. In our tests an imbalance of under 0.2 electron followed the gradient poorly. In a few test crystals an s electron was worth about −19 mm/s of shift, and a p electron +1.", "The remaining notes are on the crystal's structure and ground state.", "The magnetic order is undecided, since the lowest states are too close to rank with confidence.", "The gap depends on the order: in r²SCAN and on the same k-points, another state, with opposed spins and no net moment, has a gap that is 0.07 eV wider."]}, "run_times": {"this_property": ["r²SCAN single point with electric field gradients (26 atoms, 144 k-points, spin-polarised): 66 s on 16 vCPUs (Intel Xeon).", "r²SCAN single point (26 atoms, 144 k-points, spin-polarised): 37 s on 16 vCPUs (AMD EPYC).", "Together these used 27 vCPU-minutes."]}}